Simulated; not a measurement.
{"formula": "RbAgRuF6", "space_group": "P312", "property": "Bader charges", "method": {"name": "r²SCAN, with Bader's analysis of the density", "program": "our DFT code", "known_error": "In our tests on over 100 crystals, our DFT code's and VASP's mean charges of an element differed by 0.01 e in the median, and by about 0.3 e at most, in perchlorates, where our DFT code's match a calculation with all the electrons."}, "notes": ["A Bader charge is not an oxidation state: in a salt it's usually smaller, and in an alloy it also counts how the atoms share the space.", "Our own script averages the atoms' charges, and gives any maximum of the density on a bond between two like atoms of a non-metal or metalloid to those atoms.", "The remaining notes are on the crystal's structure and ground state.", "r²SCAN can choose the wrong magnetic order, or give one to a crystal that really has none."], "caution": "The crystal's structure or ground state is in some doubt; see the notes after the results.", "values": {"mean_charges_e": {"Rb": 0.94, "Ag": 0.82, "Ru": 2.2, "F": -0.66}, "mean_basin_volumes_Å3": {"Rb": 27.8, "Ag": 21.6, "Ru": 10.7, "F": 16.5}}, "structure": {"cell": {"a": 6.038, "c": 5.45}, "sites": [["Rb", "1a", 0, 0, 0], ["Ag", "1d", "1/3", "2/3", 0.5], ["Ru", "1f", "2/3", "1/3", 0.5], ["F", "6l", 0.4031, 0.0615, 0.6933]], "relaxed_in": "r²SCAN", "starting_structure": "a calculated one from the Alexandria database"}, "ground_state": {"method": "r²SCAN", "program": "our DFT code", "energy_above_hull_meV_per_atom": 33, "magnetic_order": "ferromagnetic", "kind_of_order_is_decided_in_this_method": false}, "notes_on_the_results": {"notes": ["The basins leave out 8% of the cell, where the density is under 0.001 electrons per bohr³.", "The remaining notes are on the crystal's structure and ground state.", "The magnetic order is undecided, since the lowest states are too close to rank with confidence.", "Without a U, the gap in r²SCAN of a compound with moments on an open d shell can be several times too narrow.", "The ground state leaves out spin–orbit coupling, which is strong on Ru, and can change or remove the moments, and with them the order and any gap."]}, "run_times": {"this_property": ["Our DFT code, r²SCAN single point with Bader charges (9 atoms, 288 k-points, spin-polarised): 70 s on 4 vCPUs (Intel Xeon)."]}}